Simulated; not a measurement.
{"formula": "K2SrMnBr6", "space_group": "P2_1/c", "property": "electric field gradients and quadrupole couplings", "method": {"name": "r²SCAN+U+rVV10 (U = 1.7 eV on Mn)", "program": "dft", "known_error": "In our tests on 74 crystals, none a known magnet or with a U, 83 quadrupole couplings lay typically 10% from the measured ones, but small ones can be far off, and in four salts with nearly degenerate d orbitals Fe's Mössbauer splittings were mostly 1.6 to 3 times too large."}, "notes": ["The gradients are for atoms at rest. Vzz is the tensor's principal value of largest size. A coupling is the size of eQVzz/h, for the isotope's tabulated quadrupole moment Q (Stone, IAEA, INDC(NDS)-0833, 2021). A site's number counts its element's sites in the structure's order.", "The gradients are those of the magnetic state, whose order, uneven filling of the orbitals or slight distortion can give a site a gradient or an asymmetry that the structure's symmetry forbids. Where it makes a site's atoms differ, the largest is given. An NQR line leaves out the hyperfine field of that order, which would split it.", "The remaining notes are on the crystal's structure and ground state.", "In our tests on five chlorides and bromides, the gap in r²SCAN with a U was up to 1.5 eV too narrow.", "r²SCAN+U+rVV10 can choose the wrong magnetic order, or give one to a crystal that really has none."], "caution": "The crystal's structure or ground state is in some doubt; see the notes after the results.", "structure": {"cell": {"a": 7.412, "b": 7.951, "c": 13.059, "beta": 123.88}, "sites": [["K", "4e", 0.2861, 0.0864, 0.7541], ["Sr", "2a", 0, 0, 0], ["Mn", "2d", 0.5, 0, 0.5], ["Br", "4e", 0.1536, 0.0279, 0.266], ["Br", "4e", 0.2543, 0.6782, 0.0547], ["Br", "4e", 0.3864, 0.2069, 0.0569]], "relaxed_in": "r²SCAN+U+rVV10 (U = 1.7 eV on Mn)", "starting_structure": "a calculated one from the Alexandria database"}, "values": {"sites": {"K": {"Vzz_1e21_V_per_m2": -0.84, "asymmetry": 0.42, "isotope": "39K", "quadrupole_coupling_size_MHz": 1.23, "highest_NQR_line_MHz": 0.632}, "Sr": {"Vzz_1e21_V_per_m2": 0.75, "asymmetry": 0.33, "isotope": "87Sr", "quadrupole_coupling_size_MHz": 5.56, "highest_NQR_line_MHz": 0.918}, "Mn": {"Vzz_1e21_V_per_m2": 0.62, "asymmetry": 0.29, "isotope": "55Mn", "quadrupole_coupling_size_MHz": 4.95, "highest_NQR_line_MHz": 1.46}, "Br1": {"Vzz_1e21_V_per_m2": 13.4, "asymmetry": 0.29, "Vzz_axis": "towards a neighbouring Mn", "isotope": "79Br", "quadrupole_coupling_size_MHz": 100, "highest_NQR_line_MHz": 50.8}, "Br2": {"Vzz_1e21_V_per_m2": 12.9, "asymmetry": 0.04, "Vzz_axis": "towards a neighbouring Mn", "isotope": "79Br", "quadrupole_coupling_size_MHz": 96.4, "highest_NQR_line_MHz": 48.2}, "Br3": {"Vzz_1e21_V_per_m2": 13.1, "asymmetry": 0.13, "Vzz_axis": "towards a neighbouring Mn", "isotope": "79Br", "quadrupole_coupling_size_MHz": 97.4, "highest_NQR_line_MHz": 48.9}}}, "ground_state": {"method": "r²SCAN+U+rVV10", "program": "dft", "energy_above_hull_meV_per_atom": 31, "magnetic_order": "antiferromagnetic", "kind_of_order_is_decided_in_this_method": false}, "notes_on_the_results": {"notes": ["By Löwdin's projections, Br1's p orbital along the axis of Vzz holds 1.81 electrons, and the two across it 1.90 each on average; Br2's p orbital along the axis of Vzz holds 1.81 electrons, and the two across it 1.90 each on average; Br3's p orbital along the axis of Vzz holds 1.81 electrons, and the two across it 1.90 each on average. These counts move charge from anions to cations, so they compare only between sites with like neighbours, and to about 0.03 electron. In our tests an imbalance of under 0.2 electron followed the gradient poorly.", "The remaining notes are on the crystal's structure and ground state.", "The magnetic order is undecided, since the lowest states are too close to rank with confidence. The spins lie 7.4 Å or more apart and hardly couple, so they would be paramagnetic at all but the lowest temperatures.", "The gap depends on the order: in r²SCAN+U+rVV10 and on the same k-points, another state, with a net moment of 5.0 μB per formula unit, has a gap that is 0.09 eV narrower."]}, "run_times": {"this_property": ["r²SCAN+U+rVV10 single point with electric field gradients (20 atoms, 72 k-points, spin-polarised): 58 s on 16 vCPUs (Intel Xeon).", "r²SCAN+U+rVV10 single point (20 atoms, 72 k-points, spin-polarised): 37 s on 16 vCPUs (AMD EPYC).", "Together these used 25 vCPU-minutes."]}}